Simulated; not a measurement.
{"formula": "Mg7Mn5O12", "space_group": "P3m1", "property": "infrared spectrum", "method": {"name": "r²SCAN+U (U = 1.7 eV on Mn), from the harmonic vibrations at Γ and the Born charges, with those charges from Berry phases, and with the electronic permittivity in HSE06", "program": "dft", "known_error": "In our tests of r²SCAN on 200 measured infrared and Raman lines of 41 crystals, half of the frequencies were within 1.6% and nine in ten within 7%, soft ones worst, but no intensity was compared with a measurement; none of those tests was on a magnet."}, "notes": ["In our tests HSE06's electronic permittivity was 5% below the measured one in MnO, and 7 to 25% below PBEsol+U's in four oxides.", "By symmetry, the optical modes are 23A1 + 23E, seen in both Raman and infrared spectra.", "Only a few kinds of bond are examined in naming a mode's motion, so it may also stretch others.", "The magnetic order has less symmetry than the atoms, and the modes are averaged over its domains, so any splitting that it causes is left out.", "The lines are at their harmonic, transverse frequencies. Stability away from Γ wasn't calculated. Intensities are areas, averaged over directions and for a mole of the formula as it's written. A relative one has the largest as 100. Brackets give the direction of the field that is absorbed. Only the main shares of the kinetic energy are given.", "The remaining notes are on the crystal's structure and ground state.", "In our tests on oxides of divalent Mn or Ni, the gap in r²SCAN with a U was mostly too narrow, by up to 1.8 eV.", "r²SCAN+U can choose the wrong magnetic order, or give one to a crystal that really has none."], "caution": "Some of these results are doubtful; see the notes after them.", "values": {"infrared_active_lines": 46, "strongest_line_cm-1": 318, "its_intensity_km_per_mol": 3749, "total_intensity_km_per_mol": 15408, "highest_polar_longitudinal_frequency_cm-1": 691, "lines": [{"frequency_cm-1": 49, "symmetry": "E (⊥ c)", "relative_intensity": 0, "raman_active": true, "kinetic_energy": "Mn 56%, O 26%, Mg 18%"}, {"frequency_cm-1": 49, "symmetry": "E (⊥ c)", "relative_intensity": 0, "raman_active": true, "kinetic_energy": "Mn 35%, Mg 34%, O 31%"}, {"frequency_cm-1": 92, "symmetry": "E (⊥ c)", "relative_intensity": 0, "raman_active": true, "kinetic_energy": "Mn 62%, O 20%, Mg 18%"}, {"frequency_cm-1": 93, "symmetry": "A1 (∥ c)", "relative_intensity": 0, "raman_active": true, "kinetic_energy": "Mn 53%, O 27%, Mg 19%"}, {"frequency_cm-1": 96, "symmetry": "E (⊥ c)", "relative_intensity": 0, "raman_active": true, "kinetic_energy": "Mn 42%, Mg 31%, O 27%"}, {"frequency_cm-1": 98, "symmetry": "A1 (∥ c)", "relative_intensity": 0, "raman_active": true, "kinetic_energy": "Mg 35%, Mn 33%, O 32%"}, {"frequency_cm-1": 125, "symmetry": "E (⊥ c)", "relative_intensity": 0, "raman_active": true, "kinetic_energy": "Mn 83%"}, {"frequency_cm-1": 134, "symmetry": "E (⊥ c)", "relative_intensity": 0, "raman_active": true, "kinetic_energy": "Mn 40%, Mg 37%, O 23%"}, {"frequency_cm-1": 166, "symmetry": "E (⊥ c)", "relative_intensity": 2, "raman_active": true, "kinetic_energy": "Mg 44%, Mn 29%, O 27%"}, {"frequency_cm-1": 170, "symmetry": "E (⊥ c)", "relative_intensity": 3, "raman_active": true, "kinetic_energy": "Mg 41%, Mn 34%, O 25%"}, {"frequency_cm-1": 178, "symmetry": "A1 (∥ c)", "relative_intensity": 0, "raman_active": true, "kinetic_energy": "Mn 57%, O 25%, Mg 18%"}, {"frequency_cm-1": 178, "symmetry": "E (⊥ c)", "relative_intensity": 3, "raman_active": true, "kinetic_energy": "Mg 45%, Mn 33%, O 22%"}, {"frequency_cm-1": 196, "symmetry": "A1 (∥ c)", "relative_intensity": 0, "raman_active": true, "kinetic_energy": "Mg 35%, Mn 34%, O 31%"}, {"frequency_cm-1": 215, "symmetry": "E (⊥ c)", "relative_intensity": 0, "raman_active": true, "kinetic_energy": "Mg 70%, O 25%"}, {"frequency_cm-1": 248, "symmetry": "E (⊥ c)", "relative_intensity": 0, "raman_active": true, "kinetic_energy": "Mg 86%"}, {"frequency_cm-1": 259, "symmetry": "A1 (∥ c)", "relative_intensity": 0, "raman_active": true, "kinetic_energy": "Mn 67%, O 19%"}, {"frequency_cm-1": 269, "symmetry": "A1 (∥ c)", "relative_intensity": 0, "raman_active": true, "kinetic_energy": "Mn 44%, Mg 30%, O 27%"}, {"frequency_cm-1": 281, "symmetry": "E (⊥ c)", "relative_intensity": 7, "raman_active": true, "kinetic_energy": "O 87%", "motion": "stretches Mn–O"}, {"frequency_cm-1": 281, "symmetry": "E (⊥ c)", "relative_intensity": 46, "raman_active": true, "kinetic_energy": "O 87%", "motion": "stretches Mn–O"}, {"frequency_cm-1": 315, "symmetry": "E (⊥ c)", "relative_intensity": 0, "raman_active": true, "kinetic_energy": "O 97%", "motion": "stretches Mn–O and Mg–O"}, {"frequency_cm-1": 315, "symmetry": "E (⊥ c)", "relative_intensity": 0, "raman_active": true, "kinetic_energy": "O 97%", "motion": "stretches Mn–O and Mg–O"}, {"frequency_cm-1": 318, "symmetry": "A1 (∥ c)", "relative_intensity": 100, "raman_active": true, "kinetic_energy": "O 63%, Mn 24%", "motion": "stretches Mn–O and Mg–O"}, {"frequency_cm-1": 332, "symmetry": "E (⊥ c)", "relative_intensity": 0, "raman_active": true, "kinetic_energy": "O 85%", "motion": "stretches Mg–O"}, {"frequency_cm-1": 333, "symmetry": "E (⊥ c)", "relative_intensity": 24, "raman_active": true, "kinetic_energy": "O 78%, Mg 21%", "motion": "stretches Mg–O"}, {"frequency_cm-1": 339, "symmetry": "A1 (∥ c)", "relative_intensity": 4, "raman_active": true, "kinetic_energy": "Mg 45%, O 31%, Mn 24%"}, {"frequency_cm-1": 351, "symmetry": "E (⊥ c)", "relative_intensity": 0, "raman_active": true, "kinetic_energy": "O 56%, Mg 43%", "motion": "stretches Mg–O"}, {"frequency_cm-1": 351, "symmetry": "E (⊥ c)", "relative_intensity": 75, "raman_active": true, "kinetic_energy": "O 56%, Mg 43%", "motion": "stretches Mg–O"}, {"frequency_cm-1": 355, "symmetry": "E (⊥ c)", "relative_intensity": 0, "raman_active": true, "kinetic_energy": "O 82%, Mg 18%", "motion": "stretches Mg–O"}, {"frequency_cm-1": 362, "symmetry": "E (⊥ c)", "relative_intensity": 12, "raman_active": true, "kinetic_energy": "O 71%, Mg 29%", "motion": "stretches Mg–O"}, {"frequency_cm-1": 365, "symmetry": "E (⊥ c)", "relative_intensity": 0, "raman_active": true, "kinetic_energy": "O 65%, Mg 35%", "motion": "stretches Mg–O"}, {"frequency_cm-1": 366, "symmetry": "E (⊥ c)", "relative_intensity": 91, "raman_active": true, "kinetic_energy": "O 61%, Mg 39%", "motion": "stretches Mg–O"}, {"frequency_cm-1": 381, "symmetry": "A1 (∥ c)", "relative_intensity": 27, "raman_active": true, "kinetic_energy": "Mg 54%, O 32%"}, {"frequency_cm-1": 387, "symmetry": "A1 (∥ c)", "relative_intensity": 4, "raman_active": true, "kinetic_energy": "Mg 41%, Mn 39%, O 20%"}, {"frequency_cm-1": 423, "symmetry": "A1 (∥ c)", "relative_intensity": 1, "raman_active": true, "kinetic_energy": "Mg 55%, O 31%"}, {"frequency_cm-1": 488, "symmetry": "A1 (∥ c)", "relative_intensity": 0, "raman_active": true, "kinetic_energy": "Mg 64%, O 32%"}, {"frequency_cm-1": 542, "symmetry": "A1 (∥ c)", "relative_intensity": 0, "raman_active": true, "kinetic_energy": "O 95%", "motion": "stretches Mn–O"}, {"frequency_cm-1": 560, "symmetry": "A1 (∥ c)", "relative_intensity": 0, "raman_active": true, "kinetic_energy": "O 92%", "motion": "stretches Mn–O and Mg–O"}, {"frequency_cm-1": 561, "symmetry": "A1 (∥ c)", "relative_intensity": 2, "raman_active": true, "kinetic_energy": "O 86%", "motion": "stretches Mn–O and Mg–O"}, {"frequency_cm-1": 570, "symmetry": "A1 (∥ c)", "relative_intensity": 0, "raman_active": true, "kinetic_energy": "O 84%", "motion": "stretches Mn–O"}, {"frequency_cm-1": 574, "symmetry": "A1 (∥ c)", "relative_intensity": 2, "raman_active": true, "kinetic_energy": "O 80%", "motion": "stretches Mn–O"}, {"frequency_cm-1": 600, "symmetry": "A1 (∥ c)", "relative_intensity": 0, "raman_active": true, "kinetic_energy": "O 64%, Mg 33%", "motion": "stretches Mg–O"}, {"frequency_cm-1": 631, "symmetry": "A1 (∥ c)", "relative_intensity": 0, "raman_active": true, "kinetic_energy": "O 60%, Mg 39%", "motion": "stretches Mg–O"}, {"frequency_cm-1": 648, "symmetry": "A1 (∥ c)", "relative_intensity": 0, "raman_active": true, "kinetic_energy": "O 59%, Mg 39%", "motion": "stretches Mg–O"}, {"frequency_cm-1": 654, "symmetry": "A1 (∥ c)", "relative_intensity": 0, "raman_active": true, "kinetic_energy": "O 59%, Mg 40%", "motion": "stretches Mg–O"}, {"frequency_cm-1": 670, "symmetry": "A1 (∥ c)", "relative_intensity": 1, "raman_active": true, "kinetic_energy": "O 60%, Mg 39%", "motion": "stretches Mg–O"}, {"frequency_cm-1": 676, "symmetry": "A1 (∥ c)", "relative_intensity": 0, "raman_active": true, "kinetic_energy": "O 60%, Mg 40%", "motion": "stretches Mg–O"}]}, "structure": {"cell": {"a": 3.035, "c": 30.089}, "sites": [["Mg", "1a", 0, 0, 0], ["Mg", "1a", 0, 0, 0.2404], ["Mg", "1a", 0, 0, 0.4885], ["Mg", "1a", 0, 0, 0.7443], ["Mg", "1b", "1/3", "2/3", 0.0802], ["Mg", "1b", "1/3", "2/3", 0.3206], ["Mg", "1c", "2/3", "1/3", 0.1603], ["Mn", "1b", "1/3", "2/3", 0.5724], ["Mn", "1b", "1/3", "2/3", 0.8282], ["Mn", "1c", "2/3", "1/3", 0.4045], ["Mn", "1c", "2/3", "1/3", 0.6603], ["Mn", "1c", "2/3", "1/3", 0.9161], ["O", "1a", 0, 0, 0.1202], ["O", "1a", 0, 0, 0.3598], ["O", "1a", 0, 0, 0.6164], ["O", "1a", 0, 0, 0.8721], ["O", "1b", "1/3", "2/3", 0.2003], ["O", "1b", "1/3", "2/3", 0.4492], ["O", "1b", "1/3", "2/3", 0.705], ["O", "1b", "1/3", "2/3", 0.9608], ["O", "1c", "2/3", "1/3", 0.0401], ["O", "1c", "2/3", "1/3", 0.2805], ["O", "1c", "2/3", "1/3", 0.5278], ["O", "1c", "2/3", "1/3", 0.7835]], "relaxed_in": "r²SCAN+U (U = 1.7 eV on Mn)", "starting_structure": "a calculated one from the Materials Project"}, "ground_state": {"method": "r²SCAN+U", "program": "dft", "energy_above_hull_meV_per_atom": 16, "magnetic_order": "antiferromagnetic"}, "notes_on_the_results": {"notes": ["The second strongest line, at 366 cm⁻¹, is 91% as strong as the strongest, so a small error could make them change places.", "The Born charges, as means over directions and each element's atoms, are 2.12 for Mg, 2.21 for Mn and −2.16 for O.", "The remaining notes are on the crystal's structure and ground state.", "In its magnetic order, a distortion strains the crystal by up to 0.4% and shifts atoms by up to 0.03 Å, which is averaged out in the structure that is given."]}, "run_times": {"this_property": ["r²SCAN+U finite-difference Γ-point phonons with their ground state (48 atoms, 45 k-points, spin-polarised): 86 min on 16 vCPUs (Intel Xeon).", "r²SCAN+U single point with Berry-phase polarisation, 97 runs (48 atoms, 120 k-points, spin-polarised): 50 s to 5.0 min each on 16 vCPUs, summing to 4.5 h.", "HSE06 single point (48 atoms, 18 k-points, spin-polarised): 3.1 min on 16 vCPUs (Intel Xeon).", "HSE06 DFPT permittivity and Born charges with their ground state (48 atoms, 18 k-points, further k-points of its own for the field's response, spin-polarised): 48 min on 32 vCPUs (Intel Xeon).", "Together these used 122 vCPU-hours."]}}